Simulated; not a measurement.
{"formula": "Pd3AuBi8", "space_group": "R-3", "property": "relaxed structure and formation energy", "method": {"name": "r²SCAN+rVV10", "program": "dft", "known_error": "On compounds with a large volume per atom in our tests, it missed measured formation enthalpies by 0.06 eV per atom and volumes by 1.7% on average. Its competing phases and elements may have used any of our builds. Put on one zero, their energies agreed within 0.13 meV per atom in nine of ten, but about one magnetic run in fifty ended in another state."}, "notes": ["A learned potential took the relaxation's first steps, and DFT finished it. No distortion of lower symmetry was looked for, except any that an order of spins or orbitals brings, so the crystal may be unstable against one.", "The hull is built from a list of measured and predicted phases of these elements, in the same method. Most of those were relaxed by a learned potential and then loosely by DFT, which in a few left the potential's cell as it was.", "In our tests the cohesive energies of 22 transition metals missed by 0.4 eV per atom on average, and a compound carries its elements' errors in proportion.", "Without spin–orbit coupling, which lowers free atoms of Tl, Pb, Bi and Po, the cohesive energy is too high.", "The states at the Fermi level are averaged over about 0.1 eV.", "A label such as Bi1 counts that element's sites, in the structure's order.", "The formation energy is relative to fcc Pd (ferromagnetic in r²SCAN+rVV10, unlike the real metal; the moments lower that metal by about 10 meV per Pd atom), fcc Au and rhombohedral Bi.", "Our list of phases has no other structure of this formula, so none was compared."], "values": {"formation_energy_eV_per_atom": -0.153, "energy_above_hull_meV_per_atom": 18, "cohesive_energy_eV_per_atom": 3.28, "band_gap_eV": 0.0, "states_at_fermi_level_per_eV_per_atom": 0.39, "unenhanced_sommerfeld_coefficient_mJ_per_K2_per_mol_of_atoms": 0.93, "density_g_per_cm3": 11.64, "volume_Å3_per_atom": 26.02, "magnetic_order": "none", "formation_energy_with_spin_orbit_eV_per_atom": -0.125, "band_gap_with_spin_orbit_eV": 0.0, "states_at_fermi_level_with_spin_orbit_per_eV_per_atom": 0.4, "dimensions_of_bonding": 3, "is_polar": false, "nearest_neighbours_Å": {"Pd–Bi": 2.77, "Au–Bi": 2.87}, "neighbours": {"Pd": "6 Bi (4 at 2.77 and 2 at 2.80 Å) [octahedron, angles 83 to 97°]", "Au": "6 Bi at 2.87 Å [octahedron, angles 85 to 95°]", "Bi1": "3 Pd at 2.80 Å and 1 Bi at 3.07 Å", "Bi2": "2 Pd at 2.77 Å, 1 Au at 2.87 Å and 1 Bi at 3.05 Å"}, "lowest_mixture_of_other_formulas": [{"formula": "PdBi2", "space_group": "Fm-3m", "share_of_atoms": 0.5, "formation_energy_eV_per_atom": -0.222, "structure_is_from": "Alexandria"}, {"formula": "PdAuBi2", "space_group": "P-3m1", "share_of_atoms": 0.333, "formation_energy_eV_per_atom": -0.178, "structure_is_from": "OQMD"}, {"formula": "Bi", "share_of_atoms": 0.167}], "energy_above_that_mixture_meV_per_atom": 18}, "structure": {"cell": {"a": 9.572, "c": 11.803}, "sites": [["Pd", "9d", 0.5, 0, 0.5], ["Au", "3b", 0, 0, 0.5], ["Bi", "6c", 0, 0, 0.13], ["Bi", "18f", 0.008, 0.26, 0.6264]], "relaxed_in": "r²SCAN+rVV10", "before_relaxation": {"source": "a calculated one, made by putting other elements into a structure from the Materials Project or the Crystallography Open Database and relaxing it with the learned potential PET-OMat", "space_group": "R-3", "cell": {"a": 9.706, "c": 11.923}, "sites": [["Pd", "9d", 0.5, 0, 0.5], ["Au", "3b", 0, 0, 0.5], ["Bi", "6c", 0, 0, 0.1332], ["Bi", "18f", 0.01, 0.2613, 0.6256]]}}, "notes_on_the_results": {"notes": ["The values with spin–orbit coupling rest on a further run, with no atom moved. All the others leave it out. In our tests on four compounds of Pb, formation energies lay 0.12 eV per atom below measured enthalpies on average without the coupling, and 0.03 below with it. The coupling's change in the states at the Fermi level is only rough, above all near a band's edge, since its tetrahedra aren't corrected for the bands' curvature.", "The PdBi₂ in the mixture lies 8 meV per atom below a measured form, which is in space group C2/m (COD 9012855).", "The relaxed crystal is itself among the listed phases, one built by analogy with a form of Pd₃AuSb₈.", "No lower state came from starting with parallel spins."]}, "run_times": {"relaxation_and_ground_state": ["The learned potential PET-MAD, first guess at the structure, which DFT may not use (12 atoms): 12 s on 4 vCPUs (Intel Xeon).", "r²SCAN+rVV10 single point, 4 runs (12 atoms): from 8 s (108 k-points, light settings) to 26 s (108 k-points, spin-polarised, light settings) on 4 vCPUs, summing to 56 s.", "r²SCAN+rVV10 single point (12 atoms, 320 k-points): 8 s on 16 vCPUs (AMD EPYC).", "r²SCAN+rVV10 relaxation (12 atoms, 128 k-points, 5 steps): 4 s on one H100 GPU.", "r²SCAN+rVV10 single point with band energies (12 atoms, 128 k-points, bands at 136 k-points): 3 s on one H100 GPU.", "r²SCAN+rVV10 single point with density of states (12 atoms, 54 k-points, 432-point k-mesh for the density of states): 24 s on 4 vCPUs (Intel Xeon 6975P-C).", "r²SCAN+rVV10+SOC single point with density of states (12 atoms, 54 k-points, 432-point k-mesh for the density of states): 4 s on one H100 GPU.", "Together these used 8.3 vCPU-minutes and 11 s of an H100."]}}